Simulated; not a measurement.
{"formula": "GeO2", "space_group": "P3_121", "property": "a dopant's or impurity's charge states, levels and formation energy", "of": {"defect": "K on Ge's site"}, "series": ["Guests on Ge's site in GeO2 (P3_121)", "K on Ge's site in different crystals"], "results": {"r²SCAN": {"method": {"name": "r²SCAN supercell at one k-point, searched from several starting structures in PBEsol, corrected for its size, and set against HSE06's band edges", "program": "VASP 6.6.1 for the supercells and the alignment of the band edges, and our DFT code for the host's permittivities, gap in HSE06 and competing phases, with our own scripts for the search, the relaxations and the size correction", "known_error": "As it's run here, against 16 measured levels of s and p elements on a site (12 in Si or Ge), this method was 0.09 eV off on average, or 7% of the gap (34% at worst), where guessing mid-gap is 31% off. That passed our mark. It gave no value for 2 more. The tests of the method as it's run here weren't blind: the calculation, and our rules for which values count, were refined after results on those cases had been seen, though nothing was fitted to them. Formation energies were checked only for 8 interstitial 3d metals in Si, and were 0.43 eV (16%) from measured ones on average, and mostly too low.", "formation_energies": "They are VASP's, and aren't shifted to our DFT code's, since no repeat in that code gave one. Only one of the host's elements is set by our DFT code's formation energy of the host. VASP's PAW files here are lighter, and on 247 binary compounds such files' formation energies differed from our DFT code's by 2% on average, but by up to 0.6 eV an ion in oxides."}, "values": {"stable_charges": null, "transition_levels": null, "formation_energy_with_fermi_level_at_valence_band_top_eV": null, "formation_energy_with_fermi_level_in_mid_gap_eV": null}}, "HSE06": {"method": {"name": "HSE06 supercell at one k-point, with the atoms relaxed from where r²SCAN left them after a search in PBEsol, and also from where the other hybrid did, and corrected for its size", "program": "Our DFT code, after the semilocal runs in VASP 6.6.1, with our own scripts for the search, the relaxations and the size correction", "known_error": "As it's run here, against 18 measured levels of s and p elements on a site (13 in Si or Ge), this method was 0.08 eV off on average, or 9% of the gap (36% at worst), and mostly too high, where guessing mid-gap is 32% off. That passed our mark. The tests of the method as it's run here weren't blind: the calculation, and our rules for which values count, were refined after results on those cases had been seen, though nothing was fitted to them."}, "values": {"stable_charges": null, "transition_levels": null}}, "DD-RSH-CAM": {"method": {"name": "DD-RSH-CAM supercell at one k-point, with the atoms relaxed from where r²SCAN left them after a search in PBEsol, and also from where the other hybrid did, and corrected for its size", "program": "Our DFT code, after the semilocal runs in VASP 6.6.1, with our own scripts for the search, the relaxations and the size correction", "known_error": "As it's run here, against 16 measured levels of s and p elements on a site (13 in Si or Ge), this method was 0.10 eV off on average, or 10% of the gap (42% at worst), and mostly too high, where guessing mid-gap is 31% off. That passed our mark. It gave no value for 2 more. The tests of the method as it's run here weren't blind: the calculation, and our rules for which values count, were refined after results on those cases had been seen, though nothing was fitted to them."}, "values": {"stable_charges": null, "transition_levels": null}}}, "explaining_quantities": {"about": "These are for the first supercell, and the charges that came out stable, except those whose energy is only an estimate. Each functional relaxes from the last one's structure, and stops once it's predicted to gain under 8 meV more (16 in r²SCAN, after its first step), so distances may be a few hundredths of an Å off its own minimum, or still the last one's. One k-point can split bonds that should be equal, by as much as 6% for a soft centre in a narrow gap, and so a splitting of that size doesn't show a real distortion. A guest's move off its site may be false too. Orbitals are Kohn–Sham ones at the supercell's one k-point, which misses the band edges, and count from that functional's own valence-band top with no correction for the cell's charge, so they aren't transition levels. The nearest atoms needn't all be bonded.", "host_band_edges_on_r²SCAN's_structure_with_the_mean_potentials_aligned": {"r²SCAN": {"valence_band_top_eV": 0.0, "conduction_band_bottom_eV": 4.24}, "HSE06": {"valence_band_top_eV": -0.88, "conduction_band_bottom_eV": 4.61}}, "r²SCAN": {"moments_and_shares": "within VASP's atomic spheres", "nearest_atoms_of_the_replaced_atom_Å": {"O": [1.77, 1.77]}, "by_charge": {"+3": {"is_settled": false, "nearest_atoms_Å": {"O": [2.57, 2.59, 2.63, 2.68, 2.85, 2.94, 2.99, 3.03]}, "guest_off_its_site_Å": 1.61, "largest_move_of_a_host_atom_Å": 2.19, "the_cell's_moment_μB": 2, "moment_on_the_guest_μB": 0.0, "highest_filled_orbital": {"eV": 1.59, "percent_on_the_guest": 1}, "lowest_empty_orbital": {"eV": 2.72, "percent_on_the_guest": 0}}, "+2": {"is_settled": false, "nearest_atoms_Å": {"O": [2.48, 2.6, 2.65, 2.7, 2.7, 2.86, 3.01]}, "guest_off_its_site_Å": 1.73, "largest_move_of_a_host_atom_Å": 2.24, "the_cell's_moment_μB": 1, "moment_on_the_guest_μB": 0.0, "highest_filled_orbital": {"eV": 1.37, "percent_on_the_guest": 1}, "lowest_empty_orbital": {"eV": 2.4, "percent_on_the_guest": 1}}, "0": {"is_settled": false, "nearest_atoms_Å": {"O": [2.58, 2.58, 2.87, 2.88, 2.89, 2.91, 3.0, 3.01]}, "guest_off_its_site_Å": 1.21, "largest_move_of_a_host_atom_Å": 1.25, "the_cell's_moment_μB": 1, "moment_on_the_guest_μB": 0.0, "highest_filled_orbital": {"eV": 1.59, "percent_on_the_guest": 0}, "lowest_empty_orbital": {"eV": 3.08, "percent_on_the_guest": 1}}, "-1": {"is_settled": false, "nearest_atoms_Å": {"O": [2.75, 2.76, 2.84, 2.88, 2.91, 2.91]}, "guest_off_its_site_Å": 1.4, "largest_move_of_a_host_atom_Å": 1.25, "the_cell's_moment_μB": 0, "highest_filled_orbital": {"eV": 0.88, "percent_on_the_guest": 0}, "lowest_empty_orbital": {"eV": 4.47, "percent_on_the_guest": 0}}, "-3": {"is_settled": false, "nearest_atoms_Å": {"O": [2.55, 2.55, 2.95, 2.96]}, "guest_off_its_site_Å": 0.3, "largest_move_of_a_host_atom_Å": 1.06, "the_cell's_moment_μB": 0, "highest_filled_orbital": {"eV": 0.74, "percent_on_the_guest": 1}, "lowest_empty_orbital": {"eV": 4.39, "percent_on_the_guest": 1}}}}, "HSE06": {"moments_and_shares": "Hirshfeld's and Voronoi's, in our DFT code", "nearest_atoms_of_the_replaced_atom_Å": {"O": [1.74, 1.74, 1.74, 1.74]}, "by_charge": {"+2": {"is_settled": false, "nearest_atoms_Å": {"O": [2.59, 2.67, 2.82, 2.85, 2.96, 3.15, 3.18]}, "guest_off_its_site_Å": 1.72, "largest_move_of_a_host_atom_Å": 2.76, "the_cell's_moment_μB": 1, "moment_on_the_guest_μB": 0.0, "highest_filled_orbital": {"eV": 1.66, "percent_on_the_guest": 0}, "lowest_empty_orbital": {"eV": 3.8, "percent_on_the_guest": 0}}, "0": {"is_settled": false, "nearest_atoms_Å": {"O": [2.48, 2.59, 2.63, 2.78, 2.89, 2.9, 2.91, 2.94]}, "largest_move_of_a_host_atom_Å": 1.46, "the_cell's_moment_μB": 1, "moment_on_the_guest_μB": 0.01, "highest_filled_orbital": {"percent_on_the_guest": 1}, "lowest_empty_orbital": {"eV": 5.24, "percent_on_the_guest": 1}}, "-1": {"is_settled": false, "nearest_atoms_Å": {"O": [2.74, 2.75, 2.92, 2.93, 2.93, 2.93]}, "guest_off_its_site_Å": 1.4, "largest_move_of_a_host_atom_Å": 1.28, "the_cell's_moment_μB": 0, "highest_filled_orbital": {"eV": 0.99, "percent_on_the_guest": 1}, "lowest_empty_orbital": {"eV": 6.05, "percent_on_the_guest": 0}}, "-3": {"is_settled": false, "nearest_atoms_Å": {"O": [2.52, 2.52, 2.55, 2.55, 3.02, 3.02]}, "guest_off_its_site_Å": 0.3, "largest_move_of_a_host_atom_Å": 1.08, "the_cell's_moment_μB": 0, "highest_filled_orbital": {"eV": 0.82, "percent_on_the_guest": 2}, "lowest_empty_orbital": {"eV": 5.96, "percent_on_the_guest": 0}}}}, "DD-RSH-CAM": {"moments_and_shares": "Hirshfeld's and Voronoi's, in our DFT code", "nearest_atoms_of_the_replaced_atom_Å": {"O": [1.71, 1.71, 1.72, 1.72]}, "by_charge": {"+3": {"is_settled": false, "nearest_atoms_Å": {"O": [2.56, 2.56, 2.62, 2.71, 2.88, 2.95, 2.99, 3.19]}, "guest_off_its_site_Å": 1.68, "largest_move_of_a_host_atom_Å": 2.3, "the_cell's_moment_μB": 2, "moment_on_the_guest_μB": 0.01, "highest_filled_orbital": {"eV": 1.65, "percent_on_the_guest": 1}, "lowest_empty_orbital": {"eV": 7.91, "percent_on_the_guest": 0}}, "+2": {"is_settled": false, "nearest_atoms_Å": {"O": [2.58, 2.62, 2.85, 2.87, 2.9, 3.11, 3.16]}, "guest_off_its_site_Å": 1.74, "largest_move_of_a_host_atom_Å": 2.75, "the_cell's_moment_μB": 1, "moment_on_the_guest_μB": 0.0, "highest_filled_orbital": {"eV": 1.75, "percent_on_the_guest": 0}, "lowest_empty_orbital": {"eV": 7.45, "percent_on_the_guest": 1}}, "0": {"is_settled": false, "nearest_atoms_Å": {"O": [2.5, 2.63, 2.63, 2.74, 2.85, 2.86, 2.94, 2.99]}, "guest_off_its_site_Å": 1.45, "largest_move_of_a_host_atom_Å": 1.55, "the_cell's_moment_μB": 1, "moment_on_the_guest_μB": 0.01, "highest_filled_orbital": {"eV": 1.73, "percent_on_the_guest": 1}, "lowest_empty_orbital": {"eV": 8.73, "percent_on_the_guest": 2}}, "-2": {"is_settled": false, "nearest_atoms_Å": {"O": [2.44, 2.56, 2.57, 2.69, 2.95, 3.0]}, "guest_off_its_site_Å": 1.23, "largest_move_of_a_host_atom_Å": 1.38, "the_cell's_moment_μB": 1, "moment_on_the_guest_μB": 0.0, "highest_filled_orbital": {"eV": 2.63, "percent_on_the_guest": 1}, "lowest_empty_orbital": {"eV": 7.6, "percent_on_the_guest": 0}}, "-3": {"is_settled": false, "nearest_atoms_Å": {"O": [2.5, 2.5, 2.57, 2.57, 3.08, 3.08]}, "guest_off_its_site_Å": 0.32, "largest_move_of_a_host_atom_Å": 1.1, "the_cell's_moment_μB": 0, "highest_filled_orbital": {"eV": 1.19, "percent_on_the_guest": 2}, "lowest_empty_orbital": {"eV": 8.82, "percent_on_the_guest": 1}}}}}, "structure": {"host": {"relaxed_in": "r²SCAN", "relaxed_by": "our DFT code", "cell": {"a": 4.988, "c": 5.674}, "sites": [["Ge", "3a", 0.4511, 0, "1/3"], ["O", "6c", 0.093, 0.6968, 0.4232]], "starting_structure": "a measured one from the Crystallography Open Database"}, "defect_in_r²SCAN": {"supercell_vectors_Å": [[-4.988, -8.639, 0.0], [-9.975, 0.0, 0.0], [0.0, 0.0, -11.349]], "the_16_nearest_atoms_from_the_guest_by_charge_Å": {"+3, not settled": [["O", -0.14, 1.9, -1.73], ["O", 1.14, -2.28, 0.46], ["O", 2.11, -1.57, -0.11], ["O", -1.53, 2.01, 0.87], ["O", 2.09, -0.16, 1.93], ["O", -0.3, 0.9, -2.79], ["O", -2.69, -1.02, -0.81], ["O", -0.5, -2.24, -1.98], ["O", -2.59, -0.27, 1.95], ["O", -0.3, 0.97, 3.16], ["Ge", -1.87, 1.27, 2.44], ["Ge", -2.03, -2.59, -1.22], ["Ge", -0.8, 3.59, 0.56], ["Ge", -3.7, -0.61, 0.61], ["O", -2.76, 1.93, -1.8], ["O", 2.88, 2.4, 0.99]], "+2, not settled": [["O", -0.8, -1.88, -1.41], ["O", 0.18, -0.68, 2.51], ["O", 0.44, 2.06, 1.6], ["O", -1.32, -0.75, 2.23], ["O", -0.35, 2.07, -1.7], ["O", 2.79, 0.39, 0.49], ["O", -1.53, -2.01, 1.63], ["O", 2.13, 0.84, -2.21], ["Ge", 0.6, 1.01, 3.03], ["Ge", 0.6, 1.22, -2.98], ["O", -0.05, -0.39, -3.27], ["Ge", 0.36, -3.26, -1.07], ["Ge", 3.02, 1.53, -0.85], ["O", 1.91, -2.53, -1.52], ["Ge", -2.04, 2.48, -1.84], ["O", -2.82, 1.0, -2.34]], "0, not settled": [["O", -0.21, -2.52, 0.54], ["O", -0.22, 2.52, -0.53], ["O", -0.5, -1.65, -2.3], ["O", -0.5, 1.63, 2.32], ["O", 2.81, 0.1, 0.68], ["O", 2.83, -0.11, -0.64], ["O", -2.65, 0.34, 1.36], ["O", -2.67, -0.35, -1.35], ["Ge", -2.21, -1.96, -1.93], ["Ge", -2.2, 1.95, 1.96], ["Ge", 0.19, 3.03, -2.17], ["Ge", -3.74, 0.0, 0.01], ["Ge", 0.2, -3.04, 2.18], ["O", -0.48, 1.85, -3.32], ["O", -0.47, -1.87, 3.35], ["O", -2.51, -3.16, -0.69]], "-1, not settled": [["O", -0.04, -2.48, 0.46], ["O", -0.01, 2.47, -0.53], ["O", 2.66, 0.08, 0.7], ["O", 2.65, -0.07, -0.78], ["O", -0.45, 1.64, 2.28], ["O", -0.42, -1.61, -2.35], ["O", -2.57, 0.44, 1.29], ["O", -2.54, -0.42, -1.35], ["Ge", -2.1, 2.07, 1.81], ["Ge", -2.08, -2.04, -1.9], ["Ge", 0.45, -2.93, 2.1], ["Ge", -3.64, 0.01, -0.04], ["Ge", 0.49, 2.92, -2.16], ["O", -0.28, -1.79, 3.28], ["O", -0.25, 1.83, -3.38], ["Ge", 3.16, 1.74, 1.4]], "-3, not settled": [["O", -1.57, -1.96, 0.29], ["O", -1.56, 1.97, -0.28], ["O", 1.64, 0.22, -1.95], ["O", 1.63, -0.21, 1.95], ["O", 1.7, -2.31, -0.7], ["O", 1.69, 2.33, 0.7], ["O", -1.19, -1.97, -2.25], ["O", -1.19, 1.98, 2.26], ["Ge", -0.9, -2.76, 1.7], ["Ge", -0.9, 2.76, -1.69], ["Ge", 2.04, -1.45, -2.25], ["Ge", 2.03, 1.47, 2.26], ["O", 0.85, -2.68, 2.08], ["O", 0.85, 2.69, -2.07], ["O", -3.43, 0.66, 1.3], ["O", -3.43, -0.65, -1.3]]}}}, "notes": {"on all the methods": ["Charges from +3 to −3 were calculated, in a supercell of 72 atoms whose images lie 10.0 Å apart. There, at one mean-value k-point, away from Γ, VASP relaxed 47 defect structures with PBEsol, and then, with r²SCAN, the best at each charge that the defect held. A relaxation stops, often at its first step in the second functional, once it is predicted to gain under 4 meV more in the first or 8 meV in the second (16 after its first step), and that gain is counted. One that runs out of steps may have up to 50 meV left. The size correction (after Kumagai and Oba) uses a static permittivity of 5.9 to 6.0 by axis.", "Only the nearest neighbours are listed, so longer bonds may be left out.", "Every value leaves out spin–orbit coupling, which in r²SCAN hardly changes the host's gap.", "The host was relaxed with its symmetry kept. On a coarser k-mesh that both codes took, VASP's gap with the supercell's PAW files differs from our DFT code's in HSE06 by −0.032 eV (−0.6%), and in DD-RSH-CAM by −0.039 eV (−0.5%).", "DD-RSH-CAM's share of exact exchange comes from the electronic permittivity in r²SCAN, and wasn't made self-consistent. Fitted to the screening in the random-phase approximation on r²SCAN's bands, its inverse range is 1.37 Å⁻¹.", "The search can miss a lower structure. In the quickest 59 settled defects of a random sample, twelve further random starting structures at each charge that they held lowered the least energy at some Fermi level by over 0.1 eV in 8, in r²SCAN's first supercell, and by up to 1.3 eV (26% of that gap). This record's search had no such random structures.", "To scale any error here, 0.1 eV is 1.8% of this crystal's gap in HSE06. The tests and other runs of ours that the methods' notes cite mostly used earlier builds of the programs."], "on r²SCAN": ["The band edges are HSE06's, by our DFT code, 5.5 eV apart, with the top placed by VASP. Aligned by the mean electrostatic potential, HSE06's valence-band top lies 0.88 eV below r²SCAN's, and its conduction-band bottom 0.37 eV above r²SCAN's, whose gap is 4.24 eV with the supercell's settings. Unless it is said below, a deep level stays put while those edges move, so its depth changes by that edge's shift.", "The defect's levels aren't settled, since at a charge of +1 a rearrangement reached the far half of the cell. Started from the same rearrangement, the perfect supercell gains nothing that matters in PBEsol, so the rearrangement is the defect's own, and reaches too far for this cell.", "The study goes on without counting those runs of the defect, so none of the numbers below is settled. It takes more than one electron at once (negative U), and there the charge +1 lies 0.96 eV higher. (0/−1) lies 2.37 eV above the valence-band top and 3.12 eV below the conduction-band bottom. (−1/−3) lies 3.69 eV above the valence-band top and 1.80 eV below the conduction-band bottom. It takes more than one electron at once, but there the charge −2 lies 0.09 eV higher, so near that a negative U isn't shown.", "At a charge of 0, with one unpaired electron and 96% of the atoms' spin on two O, it has 8 O at 2.58 to 3.01 Å, where Ge had 4 O at 1.75 Å, and lies 1.2 Å off the site, and 4 O atoms have moved 1.0 to 1.3 Å off their sites, and two O have formed a bond of 1.34 Å. At a charge of +3, with two unpaired electrons and 78% of the atoms' spin on two O, it has 8 O at 2.57 to 3.03 Å, where Ge had 4 O at 1.75 Å, and lies 1.6 Å off the site, and one O atom has moved 2.2 Å away from the defect's site, and two O have formed a bond of 1.33 Å.", "Where the energy is below zero, the defect would form until it had moved the Fermi level.", "At a charge of 0 the defect can capture an electron from the conduction-band bottom, which frees 3.12 eV. Its luminescence isn't settled, since its levels aren't, so these numbers are only for information. The atoms then move, by 9.0 amu^½ Å in mass-weighted distance, and give 2.92 eV to phonons, so the emission peaks at 0.20 eV. Of that relaxation, 0.42 eV is the correction for the cell's size, mostly for the ions' polarisation beyond it. The motion and its forces are only those within the cell. By the forces that set off that motion, the phonons' mean energy is 47 meV, and so the Huang–Rhys factor is 62. That makes the band 0.88 eV wide at half its height in the cold, and 1.03 eV at 300 K. The two states' parabolas cross 0.00 eV up, which is the classical barrier to capture without light. Any error in HSE06's gap passes into these energies.", "At a charge of +3, +2, +1, −1 and −3 at least one starting structure didn't settle, or moved atoms too far out for this cell, and is left out. The spin isn't settled, since with no unpaired electrons the charge of +3 lies only about 0.03 eV higher than with two. At a charge of 0 and −3 even the tetrahedra far from the defect turn, though they keep their bonds, so the energy there depends more than usual on the cell's size.", "These further numbers aren't settled. Another state at a charge of +1 isn't counted, since a rearrangement reached the far half of the cell. If it is counted, then by r²SCAN's own states, at +3, +2, +1, 0, −1, −2 and −3, the uncounted state at a charge of +1 misses being stable by 0.57 eV.", "The chemical potentials rest on energies at 0 K in r²SCAN, by our DFT code, of the elements, the host and any competing phases, each relaxed within its symmetry and searched for lower magnetic states in small cells. Those phases were picked from lists of known and predicted crystals by earlier calculations and learned potentials' estimates, so one may have been missed. Unmeasured cells that seem to be only the host with a little of the guest weren't counted.", "By these energies, which may misrank them, this crystal lies at least 57 meV per atom above another form of its formula. Competing phases that are at least four fifths that formula were raised by as much for that part of their atoms, or that difference would count many times over.", "This K has no valence electron left to give once the defect's charge is −3, so at −1 the further holes are on the host's atoms."], "on HSE06": ["The defect's levels aren't settled, since at a charge of +1 a rearrangement reached the far half of the cell. Started from the same rearrangement, the perfect supercell gains nothing that matters in PBEsol, so the rearrangement is the defect's own, and reaches too far for this cell. The study goes on without counting those runs of the defect, so none of the numbers below is settled.", "Our DFT code then relaxed the perfect cell and eleven of the defect's structures in HSE06, on the same lattice. The perfect cell's atoms moved by up to 0.06 Å, which gained 0.86 eV, and the defect's structures were given the same moves beforehand. The valence-band top and the gap of 5.58 eV are HSE06's by our DFT code for the crystal's own cell, whose atoms were relaxed likewise, but on a k-mesh and with its symmetry kept. That widened the gap by 0.10 eV.", "At each structure's end our DFT code searched for a lower electronic state, with the net spin free. The atoms were held in that search, so it can miss a state that is lower only once they have moved. For the states that count it found none more than 0.03 eV lower.", "At a charge of +3 the defect was also relaxed from the structure and spin that it has in DD-RSH-CAM, which gave no clearly lower state that it holds tightly. At a charge of −2 the defect was also relaxed from the structure and spin that it has in DD-RSH-CAM, which gave no clearly lower state that it holds tightly.", "It takes more than one electron at once (negative U), and there the charge +1 lies 2.00 eV higher. (0/−1) lies 3.53 eV above the valence-band top and 2.06 eV below the conduction-band bottom. (−1/−3) lies 3.85 eV above the valence-band top and 1.73 eV below the conduction-band bottom. It takes more than one electron at once (negative U), and there the charge −2 lies 0.18 eV higher.", "At a charge of −3, it has 6 O at 2.52 to 3.02 Å, where Ge had 4 O at 1.72 Å, and lies 0.3 Å off the site, and 4 O atoms have moved 0.9 to 1.1 Å away from the defect's site. At a charge of 0, with one unpaired electron and 97% of the atoms' spin on two O, it has 8 O at 2.48 to 2.94 Å, where Ge had 4 O at 1.72 Å, and lies 1.4 Å off the site, and 3 O atoms have moved 1.2 to 1.5 Å off their sites, and two O have formed a bond of 1.31 Å. At a charge of +2, with one unpaired electron and 88% of the atoms' spin on one O, it has 6 O at 2.59 to 3.15 Å, where Ge had 4 O at 1.72 Å (of which 1 O is now 3.26 Å away), and lies 1.7 Å off the site, and one O atom has moved 2.8 Å off its site, and two O have formed a bond of 1.40 Å.", "The defect's own relaxation in HSE06 gained 0.29 eV at +3, 1.42 eV at +2, 0.24 eV at +1, 1.27 eV at 0, 0.16 eV at −1, 0.15 eV at −2 and 0.21 eV at −3.", "At a charge of −1 the defect can capture a hole from the valence-band top, which frees 3.53 eV. Its luminescence isn't settled, since its levels aren't, so these numbers are only for information. The atoms then move, by 13.8 amu^½ Å in mass-weighted distance, and give 2.65 eV to phonons, so the emission peaks at 0.88 eV. Of that relaxation, 0.29 eV is the correction for the cell's size, mostly for the ions' polarisation beyond it. The motion and its forces are only those within the cell. By the forces that set off that motion, the phonons' mean energy is 25 meV, and so the Huang–Rhys factor is 105. That makes the band 0.61 eV wide at half its height in the cold, and 0.91 eV at 300 K. The two states' parabolas cross 0.07 eV up, which is the classical barrier to capture without light. Any error in HSE06's gap passes into these energies.", "At a charge of +3, +2, +1, −1 and −3 at least one starting structure didn't settle, or moved atoms too far out for this cell, and is left out. At a charge of −3 even the tetrahedra far from the defect turn, though they keep their bonds, so the energy there depends more than usual on the cell's size.", "These further numbers aren't settled. Another state at a charge of +1 isn't counted, since a rearrangement reached the far half of the cell before the hybrid's own relaxation. If it is counted, then by HSE06's own states, at +3, +2, +1, 0, −1, −2 and −3, the uncounted state at a charge of +1 misses being stable by 0.92 eV.", "This K has no valence electron left to give once the defect's charge is −3, so at −1 the further holes are on the host's atoms."], "on DD-RSH-CAM": ["The defect's levels aren't settled, since at a charge of +1 a rearrangement reached the far half of the cell. Started from the same rearrangement, the perfect supercell gains nothing that matters in PBEsol, so the rearrangement is the defect's own, and reaches too far for this cell. The study goes on without counting those runs of the defect, so none of the numbers below is settled.", "Our DFT code then relaxed the perfect cell and eleven of the defect's structures in DD-RSH-CAM, on the same lattice. The perfect cell's atoms moved by up to 0.12 Å, which gained 3.44 eV, and the defect's structures were given the same moves beforehand. The valence-band top and the gap of 8.38 eV are DD-RSH-CAM's by our DFT code for the crystal's own cell, whose atoms were relaxed likewise, but on a k-mesh and with its symmetry kept. That widened the gap by 0.43 eV. DD-RSH-CAM's share of exact exchange falls from 100% at short range to 34% at long range, which is the inverse of the crystal's electronic permittivity, and is half way between at 0.3 Å.", "At each structure's end our DFT code searched for a lower electronic state, with the net spin free. The atoms were held in that search, so it can miss a state that is lower only once they have moved. For the states that count it found none more than 0.03 eV lower.", "At a charge of +3 the defect was also relaxed from the structure and spin that it has in HSE06, which gave no clearly lower state that it holds tightly. At a charge of −2 the defect was also relaxed from the structure and spin that it has in HSE06, which gave no clearly lower state that it holds tightly.", "It takes more than one electron at once (negative U), and there the charge +1 lies 2.52 eV higher. (0/−2) lies 5.61 eV above the valence-band top and 2.77 eV below the conduction-band bottom.", "That puts (+3/+2) 4.68 eV, (+2/0) 3.28 eV, (0/−1) 3.12 eV and (−1/−3) 1.80 eV below HSE06's conduction-band bottom.", "At a charge of −3, it has 4 O at 2.50 to 2.57 Å, where Ge had 4 O at 1.70 Å, and lies 0.3 Å off the site, and 4 O atoms have moved 1.0 to 1.1 Å away from the defect's site. At a charge of −2, with one unpaired electron and 91% of the atoms' spin on one O, it has 5 O at 2.44 to 2.95 Å, where Ge had 4 O at 1.70 Å, and lies 1.2 Å off the site, and 2 O atoms have moved 1.3 to 1.4 Å away from the defect's site. At a charge of 0, with one unpaired electron and 71% of the atoms' spin on one O, it has 8 O at 2.50 to 2.99 Å, where Ge had 4 O at 1.70 Å, and lies 1.4 Å off the site, and 3 O atoms have moved 1.2 to 1.5 Å off their sites, and two O have formed a bond of 1.29 Å. At a charge of +2, with one unpaired electron and 92% of the atoms' spin on one O, it has 6 O at 2.58 to 3.11 Å, where Ge had 4 O at 1.70 Å (of which 1 O is now 3.32 Å away), and lies 1.7 Å off the site, and one O atom has moved 2.8 Å off its site, and two O have formed a bond of 1.37 Å. At a charge of +3, with two unpaired electrons and 83% of the atoms' spin on two O, it has 7 O at 2.56 to 2.99 Å, where Ge had 4 O at 1.70 Å, and lies 1.7 Å off the site, and one O atom has moved 2.3 Å away from the defect's site, and two O have formed a bond of 1.30 Å.", "The defect's own relaxation in DD-RSH-CAM gained 1.27 eV at +3, 2.08 eV at +2, 0.86 eV at +1, 2.36 eV at 0, 0.62 eV at −1, 0.85 eV at −2 and 0.87 eV at −3.", "At a charge of −2 the defect can capture a hole from the valence-band top, which frees 5.50 eV. Its luminescence isn't settled, since its levels aren't, so these numbers are only for information. The atoms then move, by 9.9 amu^½ Å in mass-weighted distance, and give 4.27 eV to phonons, so the emission peaks at 1.23 eV. Of that relaxation, 0.32 eV is the correction for the cell's size, mostly for the ions' polarisation beyond it. The motion and its forces are only those within the cell. By the forces that set off that motion, the phonons' mean energy is 29 meV, and so the Huang–Rhys factor is 150. That makes the band 0.82 eV wide at half its height in the cold, and 1.16 eV at 300 K. The two states' parabolas cross 0.09 eV up, which is the classical barrier to capture without light. Any error in DD-RSH-CAM's gap passes into these energies. This capture is at the level (−1/−2), 5.50 eV above the valence-band top and 2.88 eV below the conduction-band bottom. That isn't among the levels above, since the state at a charge of −1 misses being stable by 0.11 eV where it comes nearest. In that state, it has 8 O at 2.54 to 3.00 Å, where Ge had 4 O at 1.70 Å, and lies 1.4 Å off the site, and 2 O atoms have moved 1.3 Å away from the defect's site, and two O have formed a bond of 1.43 Å.", "At a charge of +3, +2, +1, −1 and −3 at least one starting structure didn't settle, or moved atoms too far out for this cell, and is left out. At a charge of −3 even the tetrahedra far from the defect turn, though they keep their bonds, so the energy there depends more than usual on the cell's size.", "These further numbers aren't settled. Another state at a charge of +1 isn't counted, since a rearrangement reached the far half of the cell before the hybrid's own relaxation. If it is counted, then by DD-RSH-CAM's own states, at +3, +2, +1, 0, −1, −2 and −3, the uncounted state at a charge of +1 misses being stable by 1.53 eV."]}, "run_times": ["HSE06 single point, with a search for lower states, in our DFT code, 2 runs (72 atoms): 205 to 763 s each on 8 vCPUs (AMD EPYC).", "HSE06 relaxation, with a search for lower states, in our DFT code, 13 runs (72 atoms): 194 to 6,434 s each on 8 vCPUs (AMD EPYC, Intel Xeon).", "HSE06 band edges of the host in our DFT code (9 atoms): 13 s on 16 vCPUs (AMD EPYC).", "HSE06 relaxation of the host's own cell in our DFT code (9 atoms): 27 s on 8 vCPUs (AMD EPYC).", "HSE06 band edges of the host in our DFT code (9 atoms): 71 s on 8 vCPUs (Intel Xeon).", "DD-RSH-CAM single point, with a search for lower states, in our DFT code, 2 runs (72 atoms): 363 to 1,072 s each on 8 vCPUs (AMD EPYC, Intel Xeon).", "DD-RSH-CAM relaxation, with a search for lower states, in our DFT code, 13 runs (72 atoms): 320 to 17,744 s each on 8 vCPUs (AMD EPYC, Intel Xeon).", "DD-RSH-CAM band edges of the host in our DFT code (9 atoms): 24 s on 16 vCPUs (AMD EPYC).", "DD-RSH-CAM relaxation of the host's own cell in our DFT code (9 atoms): 123 s on 8 vCPUs (Intel Xeon).", "DD-RSH-CAM band edges of the host in our DFT code (9 atoms): 52 s on 8 vCPUs (Intel Xeon)."]}